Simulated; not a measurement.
{"formula": "Y2MgPd4Ga3", "space_group": "P-4m2", "property": "optical response and colour of a metal", "method": {"name": "r²SCAN", "program": "dft", "known_error": "In our tests on 21 metals, its reflectance near 633 nm missed the measured one by 4 percentage points in the median, but by 19 to 28 in copper, TiN and AuAl₂, and in an earlier test by 38 in VN."}, "notes": ["The spectrum is that of independent particles, without local fields or spin–orbit coupling. The free electrons' damping isn't calculated, but taken as 0.1 eV. The transitions between bands are smeared by 0.1 eV, and their lifetimes, which would smooth peaks and dips, are left out.", "A reflectance is a flat surface's at normal incidence, and the colour is that of its mirror reflection in daylight. They and ε are means over polarisations. The film is free-standing and has that mean ε, and the sunlight is AM1.5G. The sphere is far smaller than the wavelength, and a value for a range is a mean over photon energy. The dip is the lowest clear local minimum from 390 to 750 nm, and its place is only rough.", "The lowest plasmon is taken as the first energy at which ε₁ rises through zero with an ε₂ under 2, or under 5 if that zero is sharp. The strongest peak of energy loss can lie far higher. Over 8 eV ε₁ often grazes zero, so the plasmon can be many eV wide, and another zero could have counted. Its energy hasn't been tested against measurement."], "structure": {"cell": {"a": 4.048, "c": 11.338}, "sites": [["Y", "2g", 0, 0.5, 0.2554], ["Mg", "1a", 0, 0, 0], ["Pd", "1c", 0.5, 0.5, 0.5], ["Pd", "1d", 0, 0, 0.5], ["Pd", "2g", 0, 0.5, 0.8506], ["Ga", "1b", 0.5, 0.5, 0], ["Ga", "2g", 0, 0.5, 0.6316]], "relaxed_in": "r²SCAN", "starting_structure": "a calculated one from the Alexandria database"}, "values": {"unscreened_plasma_energy_of_free_electrons_eV": 4.52, "least_unscreened_plasma_energy_over_polarisations_eV": 4.23, "polarisation_of_plasmon_and_onset": "none, as they are those of the mean ε", "lowest_plasmon_eV": 12.92, "interband_onset_eV": null, "reflectance_percent": {"450 nm": 36, "550 nm": 58, "633 nm": 67, "650 nm": 68}, "permittivity_at_633_nm": {"ε1": -9.3, "ε2": 9.9}, "dip_in_reflectance": {"wavelength_nm": 450, "reflectance_percent": 36}, "interband_ε2": {"0.5 eV": 99, "0.75 eV": 48, "1 eV": 32, "1.25 eV": 24, "1.5 eV": 16, "2 eV": 9.3, "3 eV": 8.0, "5 eV": 5.5}, "plasmonic_quality_−ε1/ε2_at_633_nm": 0.94, "colour_CIELAB": {"L*": 81, "a*": 2, "b*": 21, "C*": 21}, "sunlight_absorbed_by_an_opaque_piece_percent": 33, "daylight_through_a_10_nm_film_percent": 44, "width_of_hyperbolic_range_eV": 0.0, "absorption_of_a_small_sphere_in_water_um2_per_um3": {"400 to 700 nm": 28, "700 to 1350 nm": 4.5}, "mean_interband_ε2_from_800_to_2500_nm": 37}, "ground_state": {"method": "r²SCAN", "program": "dft", "energy_above_hull_meV_per_atom": 48, "magnetic_order": "none"}, "notes_on_the_results": {"notes": ["The free electrons' plasma energy is 4.52 eV (4.7 across c and 4.2 along c). The mean ε₁ first rises through zero at 2.75 eV, but with an ε₂ of 7.0 that is too damped to count as a plasmon. The lowest zero that is sharp, or has little loss, is the plasmon at 12.92 eV.", "Up to 8 eV, the mean ε₂ of the transitions between bands has a local peak of 10 at 3.8 eV. It is already over 1 at 0.3 eV, the lowest energy that is looked at, so no onset is given. A clear window, in which it stays under 1 just above the plasmon, is looked for only where the plasmon lies under 5 eV.", "At 633 nm, depending on the polarisation, it reflects 65% across c and 72% along c, a contrast of 8 points by the unrounded values.", "Between 0.5 and 5 eV, a small sphere of it in water absorbs with its most prominent peak at 2.42 eV, where its cross-section for each volume is 38 μm² per μm³ and ε is −2.0 + 4.2i for the polarisation that absorbs most. By 5 eV that cross-section has risen further, to 85. The sphere's plasmon needs ε₁ near −3.5 and a small ε₂.", "From 2.55 eV to 3.80 eV, ε₁ is negative for one polarisation and positive for another, and that is the widest of several such stretches. But to count as hyperbolic it has to be larger in size than ε₂ in both, and no such range is 0.05 eV wide. Within that stretch it comes nearest at 2.64 eV, where ε is −2.4 + 7.4i across c and 1.5 + 4.7i along c."]}, "run_times": {"this_property": ["r²SCAN single point with independent-particle optics (10 atoms, 324 k-points, 162-point k-mesh for the optics, 160 bands, k·p interpolation between the k-points): 2.2 min on 4 vCPUs (AMD EPYC)."]}}